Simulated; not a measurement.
{"formula": "SnGeO4", "space_group": "Cmmm", "property": "point defect", "of": {"defect": "Al on Sn's site"}, "method": {"name": "HSE06 supercell at one k-point, with the atoms held where r²SCAN left them after a search in PBEsol, and corrected for its size", "program": "VASP 6.6.1, with our DFT code for the band gap and the permittivities, and pydefect 0.10.1 for the correction", "known_error": "Only two deep acceptors' levels were checked, which were 0.06 and 0.13 eV deeper than measured; it binds localised holes less deeply than our study in r²SCAN, by up to 2 eV in the widest gaps."}, "notes": ["Charges from +1 to −1 were calculated, in a supercell of 78 atoms whose images lie 9.7 Å apart. There, at one mean-value k-point, away from Γ, VASP relaxed six defect structures with PBEsol, and then, with r²SCAN, the best at each charge that the defect held. A relaxation stops, often at its first step in the second functional, once it is predicted to gain under 4 meV more in the first or 8 meV in the second, and that gain is counted. One that runs out of steps may have up to 50 meV left. The size correction (after Kumagai and Oba) uses a static permittivity of 11.7 to 13.8 by axis.", "Only the nearest neighbours are listed, so longer bonds may be left out.", "The remaining notes are on the crystal's structure and ground state.", "The gap of an oxide of Zn, Cd, In or tetravalent Sn in r²SCAN is often half the real one."], "caution": "Some of these results are doubtful; see the notes after them.", "values": {"host_band_gap_eV": 2.97, "stable_charges": [0, -1], "further_charges_may_be_stable": true, "transition_levels": [{"charges": "0/-1", "above_valence_band_eV": 0.79, "below_conduction_band_eV": 2.18}]}, "structure": {"cell": {"a": 6.428, "b": 6.545, "c": 3.043}, "sites": [["Sn", "2a", 0, 0, 0], ["Ge", "2c", 0.5, 0, 0.5], ["O", "4h", 0.2084, 0, 0.5], ["O", "4i", 0, 0.3166, 0]], "relaxed_in": "r²SCAN", "starting_structure": "a calculated one from the Open Quantum Materials Database"}, "ground_state": {"method": "r²SCAN", "program": "our DFT code", "energy_above_hull_meV_per_atom": 51, "magnetic_order": "none"}, "notes_on_the_results": {"notes": ["VASP then ran HSE06 on two of the defect's structures and on the perfect cell, with the atoms held. Those are the states that were stable in r²SCAN or might become so, and the hybrid hasn't tested any other charge. The valence-band top is the perfect cell's highest level, moved by r²SCAN's step from its k-point to the true top, and the gap of 3.0 eV is HSE06's by our DFT code. These values leave out spin–orbit coupling, which hardly changes the ground state's gap.", "As the Fermi level rises through the gap, the defect's charge goes from 0 to −1. (0/−1) lies 0.79 eV above the valence-band top and 2.18 eV below the conduction-band bottom. No positive state was found to be stable in the gap (but no starting structure put a second hole into the first one's distortion).", "Counting from the valence-band top, the study from r²SCAN's energies, in the same gap, has (0/−1) at 1.06 eV. That study's energy at a charge of 0 isn't plain r²SCAN's, whose self-interaction tends to spread a carrier. The trapped hole's energy is taken from its orbital, as calculated in the same structure without that carrier.", "At a charge of −1, it has 6 O at 1.90 to 2.00 Å, where Sn had 6 O at 2.03 to 2.07 Å. At a charge of 0, with one unpaired electron and 81% of the atoms' spin on one O, it has 6 O at 1.88 to 2.13 Å, where Sn had 6 O at 2.03 to 2.07 Å.", "With self-interaction taken out, the study in r²SCAN traps a hole 1.06 eV from the valence-band top, at a charge of 0. Methods can differ by half an eV or more on such a carrier, even on one structure.", "HSE06 often makes so wide a gap too narrow, by a few tenths of an eV or, in the widest, by over 2 eV, so levels may lie further from one edge or both than is given, and one just inside the true gap may be missed."]}, "run_times": {"this_property": ["Our DFT code, r²SCAN single point (6 atoms, 128 k-points): 4 s on 4 vCPUs (Intel Xeon 6975P-C).", "Our DFT code, HSE06 single point (6 atoms, 128 k-points): 8 s on 16 vCPUs (Intel Xeon).", "Our DFT code, r²SCAN single point with band energies (6 atoms, 432 k-points, bands at 4 k-points): 6 s on 4 vCPUs (Intel Xeon 6975P-C).", "Our DFT code, r²SCAN DFPT Γ-point phonons, permittivity and Born charges with their ground state (6 atoms, 216 k-points, further k-points of its own for the field's response): 48 s on 4 vCPUs (Intel Xeon 6975P-C).", "pydefect, finite-size charge corrections, 12 runs: 1 to 3 s each on 4 vCPUs, summing to 24 s.", "Its runs, timed or not, include those on the perfect crystal, and the semilocal search for the defect's structures."]}}